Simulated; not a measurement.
{"formula": "BaCa3Pd", "space_group": "I4mm", "property": "relaxed structure and formation energy", "method": {"name": "r²SCAN+rVV10", "program": "dft", "known_error": "On layered crystals in our tests, it missed measured formation enthalpies by 0.08 eV per atom and volumes by 1.9% on average. Its competing phases and elements may have used any of our builds. Put on one zero, their energies agreed within 0.13 meV per atom in nine of ten, but about one magnetic run in fifty ended in another state."}, "notes": ["A learned potential took the relaxation's first steps, and DFT finished it. No distortion of lower symmetry was looked for, except any that an order of spins or orbitals brings, so the crystal may be unstable against one.", "The hull is built from a list of measured and predicted phases of these elements, in the same method. Most of those were relaxed by a learned potential and then loosely by DFT, which in a few left the potential's cell as it was.", "In our tests the cohesive energies of 22 transition metals missed by 0.4 eV per atom on average, and a compound carries its elements' errors in proportion.", "The states at the Fermi level are averaged over about 0.1 eV.", "A label such as Ca1 counts that element's sites, in the structure's order.", "Our list of phases has no other structure of this formula, so none was compared."], "caution": "Some of these results are doubtful; see the notes after them.", "structure": {"cell": {"a": 5.784, "c": 11.698}, "sites": [["Ba", "2a", 0, 0, 0], ["Ca", "2a", 0, 0, 0.5022], ["Ca", "4b", 0, 0.5, 0.2503], ["Pd", "2a", 0, 0, 0.2633]], "relaxed_in": "r²SCAN+rVV10", "before_relaxation": {"source": "a calculated one from the Open Quantum Materials Database", "space_group": "I4mm", "cell": {"a": 5.787, "c": 11.892}, "sites": [["Ba", "2a", 0, 0, 0], ["Ca", "2a", 0, 0, 0.4985], ["Ca", "4b", 0, 0.5, 0.2489], ["Pd", "2a", 0, 0, 0.2623]]}}, "values": {"formation_energy_eV_per_atom": -0.277, "energy_above_hull_meV_per_atom": 44, "cohesive_energy_eV_per_atom": 2.94, "band_gap_eV": 0.0, "states_at_fermi_level_per_eV_per_atom": 0.74, "unenhanced_sommerfeld_coefficient_mJ_per_K2_per_mol_of_atoms": 1.74, "density_g_per_cm3": 3.09, "volume_Å3_per_atom": 39.13, "magnetic_order": "ferromagnetic", "kind_of_order_is_decided_in_this_method": false, "net_moment_μB_per_formula_unit": 0.39, "dimensions_of_bonding": 2, "is_polar": true, "nearest_neighbours_Å": {"Ca–Pd": 2.79, "Ba–Pd": 3.08}, "neighbours": {"Ba": "1 Pd at 3.08 Å", "Ca1": "1 Pd at 2.79 Å", "Ca2": "2 Pd at 2.90 Å (174° apart)", "Pd": "5 Ca (1 at 2.79 and 4 at 2.90 Å) and 1 Ba at 3.08 Å"}, "lowest_mixture_of_other_formulas": [{"formula": "Ca5Pd2", "space_group": "C2/c", "share_of_atoms": 0.7, "formation_energy_eV_per_atom": -0.458, "structure_is_from": "the Materials Project"}, {"formula": "Ba", "share_of_atoms": 0.2}, {"formula": "Ca", "share_of_atoms": 0.1}], "energy_above_that_mixture_meV_per_atom": 44}, "notes_on_the_results": {"notes": ["The strongest bonds, judged by their lengths, form layers, and the shortest contact between those is Ba–Ca at 4.09 Å.", "The formation energy is relative to bcc Ba, fcc Ca and fcc Pd (ferromagnetic in r²SCAN+rVV10, unlike the real metal; the moments lower that metal by about 10 meV per Pd atom).", "The magnetic order is undecided, since no order with opposed spins was tried. DFT often gives a metal weak moments that the real one lacks, so this one's may not be real.", "The Ba–Ca contact of 4.09 Å isn't counted as a bond, but is at most 5% longer than the mean of the bonds in the metals Ba and Ca, so the crystal's bonding may well be three-dimensional after all."]}, "run_times": {"relaxation_and_ground_state": ["The learned potential PET-MAD, first guess at the structure, which DFT may not use (5 atoms): 11 s on 4 vCPUs (Intel Xeon).", "r²SCAN+rVV10 single point, 4 runs (5 atoms): from 10 s to 46 s (both of those: 200 k-points, spin-polarised, light settings) on 4 vCPUs, summing to 1.7 min.", "r²SCAN+rVV10 relaxation, 3 runs (5 atoms): from 9 s (432 k-points, 5 steps) to 58 s (200 k-points, spin-polarised, 6 steps) on 16 vCPUs, summing to 93 s.", "r²SCAN+rVV10 single point with band energies (5 atoms, 432 k-points, bands at 105 k-points, spin-polarised): 33 s on 16 vCPUs (Intel Xeon).", "Together these used 41 vCPU-minutes."]}}